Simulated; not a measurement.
{"step": "TiI4* + Al* → TiI3* + AlI*", "covered_by": "Al*, 24 in the cell, or 17.5 a nm²", "face": "γ-TiAl(110)", "about": "Part of a network of reactions for the thermal atomic layer deposition of TiAl on itself. The slab was cut from the crystal at rev-vdW-DF2's lattice (a = 2.808, c = 4.064 Å), and is 8.4 Å thick, with its lowest 57% of atoms held and Al outermost. Its indices are those of the usual four-atom cell, whose a is √2 times that one. In rev-vdW-DF2 it had the lowest surface energy, by only 1 to 3%, of 8 endings of 5 low-index faces that aren't polar, each in its smallest cell, at chemical potentials midway between those of the film's equilibria with its two neighbouring solids. In rev-vdW-DF2's tests of this slab with Cl, CO and an adatom, a finer k-mesh than the energies' moved an energy of adsorption by up to 0.02 eV (1.3%), a wider cell (where the site was the same) by 0.02 eV (1.4%), and more held layers by 0.09 eV (6.0%), where the percentages are of those energies' mean size. The film is taken to be this form of the crystal, though it may grow in another, or be amorphous. The clean slab has no moment in rev-vdW-DF2, but r²SCAN+rVV10 has a magnetic state that is 5 meV an atom lower, which isn't used.", "method": "Plane-wave PAW DFT in our DFT code. rev-vdW-DF2 made the structures and vibrations, from starts that learned potentials proposed, and r²SCAN+rVV10, optB88-vdW and RPBE are single points on those structures. optB88-vdW is close kin to rev-vdW-DF2, so their agreement shows little. RPBE has no dispersion, so it binds large fragments too weakly, to the slab and to each other. A star marks what is adsorbed. Energies are electronic, with no zero-point energy unless they say so. PET-MAD ran with D3 dispersion. The slab is Al48Ti36, with its lowest 48 atoms held, in a cell of 1.37 nm² by 27.5 Å, with a dipole correction. Its k-mesh is 2×2 shifted for structures and 3×3 for energies, which are extrapolated from a Gaussian smearing of 0.2 eV. Each energy had a search for lower electronic states. rev-vdW-DF2's also tested for a magnet, and the other methods have spin only where it found one. In a bond or a structure the slab's atoms are marked (s) and the layer's (l), and z is from the slab's highest atom under the layer alone. Atoms count as bonded within 1.22 times the sum of their covalent radii plus 0.1 Å, and hollows of different stacking aren't told apart. Wavenumbers are with the slab held still, so by the reduced mass the stretch of a bond to one of its atoms is too low, by up to about half where that atom is much the lighter. The layer is held still too, so the stretch of a heavy atom's bond to one of its light atoms can be several times too low. The layer serves as the surface. Its atoms stay near their places in the lowest arrangement found in which all touch the slab, and none of the slab's moves by over about 1.8 Å. Each energy is taken against that layer alone. Whatever the equation names is added to the whole layer. Whether such a layer would form, or last at a process's temperature, isn't tested here. Each reactant and product is at its lowest found, in a cell of its own with the whole layer.", "the_layer_alone_in_rev-vdW-DF2": {"copies_by_their_bonds": {"Al to 4 Al and 1 Ti": 12, "Al to 1 Al": 12}, "contacts_of_bonding_length_between_copies": {"Al–Al": 72}}, "search": "The learned potential PET-MAD began 18 scans and 40 guesses with the bonds half made, and refined the lowest. DFT tried 3 of its lowest paths, and a lower one may exist. Moves between sites are taken to be faster than the step.", "known_errors": ["Against 15 barriers of small molecules on Ru, Rh, Ir and NiAl, derived from measurements (three are those of functionals that match molecular beams, one of them RPBE), the mean absolute error was 0.41 eV (46% of the mean size) in rev-vdW-DF2, 0.50 (55%) in r²SCAN+rVV10, 0.35 (39%) in optB88-vdW and 0.16 (18%) in RPBE. On average rev-vdW-DF2 put the 7 from the gas 0.56 eV (77%) too low, the 5 splittings on the surface 0.29 eV (31%) too low and the 3 recombinations 0.28 eV (22%) too high. In rev-vdW-DF2, 29 differences between them of over 0.2 eV (0.87 on average) were 58% off, and 86% had the right sign. So rev-vdW-DF2 missed our pass mark (0.2 eV and 25%, with differences under 50% off and 85% right in sign). RPBE met it. Trends between faces are barely tested. No measured case had a halogen, a precursor or a large ligand, or was on Mo or a silicide.", "In all 26 whole reactions that were checked against tabulated enthalpies (of metal halides, carbonyls and RuO₄), all four methods put the way from the gaseous precursor to the film too far uphill, by a mean 1.6 to 1.9 eV a molecule (47% to 57% of the mean size). Their spread doesn't show this error, and how it's shared among the steps is unknown.", "That check is of clean faces. Among spectators only two values were checked, water's binding among O on Ru and CO's barrier to burning among O on Rh (with 0.44 of a layer, against the measured 0.5), and the mean absolute error was 0.18 eV (20% of the mean size) in rev-vdW-DF2, 0.33 (37%) in r²SCAN+rVV10, 0.18 (21%) in optB88-vdW and 0.27 (30%) in RPBE. These are too few for a pass.", "A lower arrangement may exist. A fragment that is no step's reactant has seldom had such a start.", "Of 161 random states and tops on covered faces, a search twice as long from another seed found one lower by over 0.1 eV for 29 (18%), by 1.12 eV at most, and only a higher one for 25. It found one for 1 of the 2 that had none.", "In 14 random cases with no spin in the narrower cells, VASP's r²SCAN+rVV10 gave the saddles' heights over their two ends within 0.008 eV of this program's on average (1.0% of their mean size), and 0.04 eV at worst."], "outcome": "The top is a saddle that was converged on DFT's forces, with a negative curvature along its mode. DFT relaxations from its two sides gave the structures before and after it. Those could stop at 0.05 eV/Å, so either may be a shelf and no true minimum.", "top_above_the_reactants_eV": {"covered": {"rev-vdW-DF2": 0.2, "r²SCAN+rVV10": 0.22, "optB88-vdW": 0.23, "RPBE": 0.25, "range": "0.05 eV, 22% of their mean size (0.03 eV without RPBE)"}, "clean": {"rev-vdW-DF2": 0.08, "r²SCAN+rVV10": 0.06, "optB88-vdW": 0.11, "RPBE": 0.2}}, "rise_of_the_top_from_the_clean_face_eV": {"rev-vdW-DF2": -1.08, "r²SCAN+rVV10": -1.3, "optB88-vdW": -0.93, "RPBE": -0.5, "range": "0.80 eV, 84% of their mean size (0.37 eV without RPBE)", "signs": "agree"}, "rates": {"about": "By transition-state theory, at kT/h over the highest in free energy of the top and the two sides, with no tunnelling, diffusion or count of equivalent paths. Where two fragments meet, a constant is per site, and is to be multiplied by both coverages. The adsorbate's atoms vibrate harmonically on a rigid slab, with imaginary modes and those under 50 cm⁻¹ raised to that, which understates the entropy of what is loosely bound. They leave out the layer's own vibrations and the entropy of its arrangements. The products apart have no energy here, so no rise to them is counted.", "°C": [200, 300, 400], "forward": {"rev-vdW-DF2_zero_point_change_to_the_top_eV": -0.01, "rev-vdW-DF2_prefactor_over_the_top_at_300_°C_per_s": "2.9e+12", "log10_rate_constant_per_s": {"rev-vdW-DF2": [10.4, 10.8, 11.0], "r²SCAN+rVV10": [10.2, 10.6, 10.9], "optB88-vdW": [10.1, 10.5, 10.8], "RPBE": [9.9, 10.4, 10.7], "range": [0.5, 0.4, 0.3], "range_without_RPBE": [0.3, 0.3, 0.2]}}}, "in_rev-vdW-DF2": {"apart": {"TiI4*": "Ti to 5 Al; I to 2 Al (×2); I to 1 Al (×2)", "Al*": "Al to 5 Al"}, "along_the_path": {"before": {"eV_against_the_top_on_the_structures_mesh": -0.06, "parting_Ti1–I2_Å": 3.0, "forming_I2–Al6_Å": 4.14, "bonded": "Ti to 5 Al; I to 2 Al (×2); I to 1 Al (×2); Al to 5 Al"}, "top": {"eV_against_the_top_on_the_structures_mesh": 0.0, "parting_Ti1–I2_Å": 3.58, "forming_I2–Al6_Å": 3.83, "bonded": "Ti to 5 Al; I to 2 Al (×2); I to 1 Al (×2); Al to 5 Al"}, "after": {"eV_against_the_top_on_the_structures_mesh": -0.24, "parting_Ti1–I2_Å": 5.25, "forming_I2–Al6_Å": 2.71, "bonded": "Ti to 5 Al; I to 1 Al (×4); Al to 5 Al"}}, "at_the_top": {"bonds_to_the_slab_Å": {"Ti1–Al(l)": [2.68, 2.7, 2.73, 2.95, 3.07], "I2–Al(l)": [2.78, 2.87], "I3–Al(l)": [2.7], "I4–Al(l)": [2.68], "I5–Al(l)": [2.9, 2.9], "Al6–Al(l)": [2.61, 2.65, 2.72, 2.87, 2.89]}, "own_bonds_Å": {"Ti1–I3": 2.91, "Ti1–I4": 3.0, "Ti1–I5": 2.97}, "bader_charge_e": -1.56, "bader_charges_e": {"Ti1": 1.01, "I2": -0.66, "I3": -0.66, "I4": -0.66, "I5": -0.64, "Al6": 0.04}, "work_function_eV": {"the_layer_alone": 4.44, "with_it": 4.4}, "moment_of_the_cell_μB": 0.87, "wavenumbers_cm-1": "28i 20 30 34 54 56 63 71 79 90 97 98 128 132 171 184 191 232", "structure_Å": "Ti1 0.00 0.00 4.02; I2 2.41 -2.40 5.13; I3 1.87 1.64 5.53; I4 -2.00 1.65 5.54; I5 -1.60 -2.24 5.15; Al6 4.20 -5.58 3.93; Al(l) 2.20 -0.90 2.69; Al(l) -2.10 -0.91 2.62; Al(l) 2.13 1.87 2.85; Al(l) -1.99 1.85 2.87; Al(l) 0.07 0.58 1.38; Al(l) 2.18 -3.86 2.78; Al(l) -1.93 -3.93 2.82; Al(l) 6.33 -6.59 2.82; Al(l) 2.00 -6.61 2.85; Al(l) 6.09 -3.70 2.87; Al(l) 4.19 -5.08 1.26"}}, "notes": ["The equation's Al* is a further atom on the whole layer, which is often bound more weakly than the layer's own, and its coverage isn't the layer's. Handing the same piece to the layer's own atoms is another step, the plain splitting.", "TiI4* is bound differently on the clean face (I to 1 Al (×3)), so the two faces' values are of unlike states.", "On the clean face, the reactants are still whole on both sides of the saddle, so it only changes how they're bound.", "The two faces' tops are bound in unlike ways, so their difference includes a change of path."], "doubts": ["Some of these results are doubtful; see the notes after them."], "notes_on_the_results": {"doubts": ["TiI4* has a moment, but r²SCAN+rVV10 would make the whole slab a magnet. So that method ran without spin, and its energy includes rev-vdW-DF2's change with spin, of -0.02 eV.", "In rev-vdW-DF2 3 of 5 starts of TiI4* didn't stay as they were. The lowest of those became TiI3* + I*, 0.31 eV below the given state, which may be short-lived.", "On PET-MAD 15 of 112 starts of TiI4* broke up, so it may split as it lands. Its state is only the lowest that stayed whole.", "TiI4* on the clean face has a moment, but r²SCAN+rVV10 would make the whole slab a magnet. So that method ran without spin, and its energy includes rev-vdW-DF2's change with spin, of -0.06 eV.", "TiI4* on the clean face has a moment in RPBE that differs from rev-vdW-DF2's by over 2 μB, so that energy may include the slab's own magnetism.", "The top has a moment, but r²SCAN+rVV10 would make the whole slab a magnet. So that method ran without spin, and its energy includes rev-vdW-DF2's change with spin, of -0.02 eV.", "The clean face's top has a moment, but r²SCAN+rVV10 would make the whole slab a magnet. So that method ran without spin, and its energy includes rev-vdW-DF2's change with spin, of -0.08 eV.", "The clean face's top has a moment in RPBE that differs from rev-vdW-DF2's by over 2 μB, so that energy may include the slab's own magnetism."]}, "run_times": ["a search for a fragment's layers with the learned potential PET-MAD (114 atoms): 3,559 s on 16 vCPUs (AMD EPYC).", "anneals by molecular dynamics, and relaxations with a learned potential, and not DFT (108 atoms): 106 s on one shared H100.", "relaxations with a learned potential, and not DFT (108 atoms): 1 s on one shared H100.", "rev-vdW-DF2 relaxation of a slab in our DFT code, 2 runs (108 atoms): 40 to 81 s each on 16 vCPUs (AMD EPYC, Intel Xeon).", "rev-vdW-DF2 single point on a slab in our DFT code, with a search for lower electronic states, 4 runs (108 to 114 atoms): 56 to 735 s each on 16 vCPUs (Intel Xeon).", "a search for a fragment's poses with the learned potential PET-MAD (113 atoms): 1,219 s on 16 vCPUs (AMD EPYC).", "a search for a step's saddles with the learned potential PET-MAD (114 atoms): 1,289 s on 16 vCPUs (AMD EPYC).", "rev-vdW-DF2 search for a saddle and its ends in our DFT code, with the learned potential PET-MAD choosing the steps (114 atoms): 1,531 s on 16 vCPUs (AMD EPYC).", "r²SCAN+rVV10 single point on a slab in our DFT code, with a search for lower electronic states, 2 runs (108 to 114 atoms): 217 to 223 s each on 16 vCPUs (AMD EPYC).", "optB88-vdW single point on a slab in our DFT code, with a search for lower electronic states (108 atoms): 52 s on 16 vCPUs (AMD EPYC).", "RPBE single point on a slab in our DFT code, with a search for lower electronic states (108 atoms): 77 s on 16 vCPUs (Intel Xeon).", "rev-vdW-DF2 single point on a slab in our DFT code, with a search for lower electronic states (114 atoms): 184 s on 32 vCPUs (AMD EPYC).", "optB88-vdW single point on a slab in our DFT code, with a search for lower electronic states (114 atoms): 354 s on 32 vCPUs (Intel Xeon).", "RPBE single point on a slab in our DFT code, with a search for lower electronic states (114 atoms): 428 s on 32 vCPUs (Intel Xeon).", "rev-vdW-DF2 force constants of an adsorbate by finite differences in our DFT code (114 atoms): 3,425 s on 16 vCPUs (Intel Xeon)."]}